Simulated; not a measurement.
{"formula": "Sr3Ta2VO9", "space_group": "P-3m1", "property": "band gap and magnetic moments under pressure", "method": {"name": "r²SCAN+U (U = 1 eV on V), from cells of slightly less and more volume with the shape and atoms relaxed, at 0 K", "program": "dft", "known_error": "In our tests of r²SCAN on nine mostly stiff crystals without moments, the gap's dE/d ln V was on average 1.0 eV from the measured one and its dE/dP 7 meV per GPa, though a soft crystal's error per GPa can be many times that, and those tests say nothing of a magnet's slopes."}, "notes": ["The slopes leave out spin–orbit coupling, which can change them.", "The remaining notes are on the crystal's structure and ground state.", "In our tests on oxides, the gap in r²SCAN with a U missed measured ones by 0.5 eV on average, and was about as often too wide as too narrow.", "r²SCAN+U can choose the wrong magnetic order, or give one to a crystal that really has none."], "caution": "The crystal's structure or ground state is in some doubt; see the notes after the results.", "structure": {"cell": {"a": 5.664, "c": 6.97}, "sites": [["Sr", "1a", 0, 0, 0], ["Sr", "2d", "1/3", "2/3", 0.3393], ["Ta", "2d", "1/3", "2/3", 0.8236], ["V", "1b", 0, 0, 0.5], ["O", "3e", 0.5, 0, 0], ["O", "6i", 0.1694, 0.8306, 0.6724]], "relaxed_in": "r²SCAN+U (U = 1 eV on V)", "starting_structure": "a calculated one from the Alexandria database"}, "values": {"gap_slope_with_pressure_meV_per_GPa": -30.0, "gap_slope_with_log_volume_eV": 4.8, "least_direct_gap_slope_with_log_volume_eV": 4.02, "log_moment_slope_with_log_volume": 0.44, "hydrostatic_bulk_modulus_GPa": 160}, "ground_state": {"method": "r²SCAN+U", "program": "dft", "energy_above_hull_meV_per_atom": 0, "band_gap_eV": 0.93, "band_gap_with_spin_orbit_eV": 0.91, "magnetic_order": "antiferromagnetic"}, "notes_on_the_results": {"notes": ["With 2% less and more volume (steps of 0.02 in ln V), and the shape and atoms relaxed, in the same magnetic order, the pressure changes by +3.36 and −3.04 GPa, which is a bulk modulus of 160 GPa. Each 1% of volume changes a by 0.33% and c by 0.33%.", "The r²SCAN+U gap changes by −94 meV when squeezed and by +98 meV when stretched, so dE/d ln V is 4.80 eV and dE/dP is −30.0 meV per GPa.", "The least direct gap changes by −78 meV when squeezed and by +83 meV when stretched, so its dE/d ln V is 4.02 eV and its dE/dP is −25.1 meV per GPa.", "The integral of the spin density's size, which is 0.19 μB per atom, changes by −0.91% when squeezed and by +0.85% when stretched, so d ln m/d ln V is 0.44.", "The remaining notes are on the crystal's structure and ground state.", "The lowest calculated mixture of competing phases rests on the fitted energy of V, with which that metal's compounds are usually off by 0.1 eV for each of its atoms, and seldom by over 0.3. Alloys and other metal-rich compounds of V are left out in r²SCAN+U, and one of them might lower the mixture.", "A non-collinear magnetic order, of which none was calculated, is likely to be lower."]}, "run_times": {"this_property": ["r²SCAN+U relaxation in a fixed cell, 7 runs (30 atoms, 96 k-points, spin-polarised): from 35 s (2 steps) to 73 s (5 steps) on 16 vCPUs (AMD EPYC), summing to 5.9 min.", "r²SCAN+U single point with band energies, 3 runs (30 atoms, 96 k-points, bands at 33 k-points, spin-polarised): 32 to 46 s each on 16 vCPUs (AMD EPYC), summing to 1.9 min.", "Together these used 2.1 vCPU-hours."]}}